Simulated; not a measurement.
{"formula": "Rb2SbBr6", "space_group": "Fm-3m", "property": "Mössbauer parameters", "of": {"nucleus": "121Sb"}, "method": {"name": "r²SCAN+rVV10", "program": "dft", "known_error": "In our tests its isomer shifts missed 16 measured ones by 0.5 mm/s on average, and its quadrupole couplings missed 83 measured ones of various elements, three of them Sb's, by 10% in the median."}, "notes": ["The parameters are for atoms at rest. Velocities are for the γ ray of 37.13 keV.", "The isomer shift is against InSb, from the density at the nucleus by a straight line that is fitted to the measured shifts of 16 sites. In our tests that line put InSb itself at +0.47 mm/s, and not at zero. How well it ranks similar crystals hasn't been tested.", "The values leave out spin–orbit coupling."], "caution": "The crystal's structure or ground state is in some doubt; see the notes after the results.", "structure": {"cell": {"a": 10.608}, "sites": [["Rb", "8c", 0.25, 0.25, 0.25], ["Sb", "4a", 0, 0, 0], ["Br", "24e", 0.2525, 0, 0]], "relaxed_in": "r²SCAN+rVV10", "starting_structure": "a calculated one from the Materials Project"}, "values": {"sites": {"Sb": {"isomer_shift_mm_per_s": -4.24, "quadrupole_coupling_mm_per_s": 0}}}, "ground_state": {"method": "r²SCAN+rVV10", "program": "dft", "energy_above_hull_meV_per_atom": 0, "magnetic_order": "none"}, "notes_on_the_results": {"notes": ["By Löwdin's projections, Sb's valence shell holds 1.72 s and 2.28 p electrons. These counts move charge from anions to cations, so they compare only between sites with like neighbours, and to about 0.03 electron. In a few test crystals an s electron was worth about −19 mm/s of shift, and a p electron +1.", "The remaining notes are on the crystal's structure and ground state.", "The crystal's relaxation began in space group I4_1/a with 36 atoms in the primitive cell, and ended within 0.03 Å of the higher symmetry of space group Fm-3m.", "By the formula's charges, its Sb has a partly filled s shell, so in the real crystal those ions may split into two valences and open a gap. In our tests BaBiO₃, SrBiO₃ and BiO₂ were metals with one Bi site, but had gaps in lower forms with two."]}, "run_times": {"this_property": ["r²SCAN+rVV10 single point with electric field gradients (9 atoms, 11×11×11 k-mesh): 9 s on 16 vCPUs (Intel Xeon).", "r²SCAN+rVV10 single point with electric field gradients (9 atoms, 9×9×9 k-mesh): 24 s on 4 vCPUs (Intel Xeon).", "r²SCAN+rVV10 single point (9 atoms, 7×7×7 k-mesh): 22 s on 4 vCPUs (Intel Xeon).", "Together these used 5.5 vCPU-minutes."]}}